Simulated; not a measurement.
{"formula": "Sn2Sb2Te5", "space_group": "P-3m1", "property": "Mössbauer parameters", "of": {"nucleus": "119Sn"}, "method": {"name": "r²SCAN+rVV10", "program": "dft", "known_error": "In our tests its isomer shifts missed 27 measured ones by 0.12 mm/s on average, and its splittings were typically a quarter off, and too large for tin(II)."}, "notes": ["The parameters are for atoms at rest. Velocities are for the γ ray of 23.87 keV. The splitting has the sign of eQVzz, for the excited level's tabulated quadrupole moment Q of −132 mb (Stone, IAEA, INDC(NDS)-0833, 2021).", "The isomer shift is against CaSnO₃ or SnO₂, from the density at the nucleus by a straight line that is fitted to the measured shifts of 27 sites. How well it ranks similar crystals hasn't been tested.", "Spin–orbit coupling is left out, which can move the gradients at and beside Sn, Sb and Te. In our tests it moved some heavy elements' by next to nothing, and Bi's in Bi₂Se₃ by over half."], "caution": "The crystal's structure or ground state is in some doubt; see the notes after the results.", "values": {"sites": {"Sn": {"isomer_shift_mm_per_s": 3.03, "quadrupole_splitting_mm_per_s": 0.39, "Vzz_1e21_V_per_m2": -4.66, "asymmetry": 0, "Vzz_axis": "along c"}}}, "structure": {"cell": {"a": 4.338, "c": 18.012}, "sites": [["Sn", "2c", 0, 0, 0.3293], ["Sb", "2d", "1/3", "2/3", 0.1075], ["Te", "1a", 0, 0, 0], ["Te", "2d", "1/3", "2/3", 0.4164], ["Te", "2d", "1/3", "2/3", 0.7983]], "relaxed_in": "r²SCAN+rVV10", "starting_structure": "a calculated one from the Alexandria database"}, "ground_state": {"method": "r²SCAN+rVV10", "program": "dft", "energy_above_hull_meV_per_atom": 16, "magnetic_order": "none"}, "notes_on_the_results": {"notes": ["By Löwdin's projections, Sn's valence shell holds 1.78 s and 2.15 p electrons, of which the p orbital along the axis of Vzz holds 0.78 electrons, and the two across it 0.69 each on average. These counts move charge from anions to cations, so they compare only between sites with like neighbours, and to about 0.03 electron. In our tests an imbalance of under 0.2 electron followed the gradient poorly. In a few test crystals an s electron was worth about +3.6 mm/s of shift, and a p electron −0.4.", "The remaining notes are on the crystal's structure and ground state.", "The ground state's bands, in r²SCAN+rVV10, touch or overlap only slightly, and that functional can close a real gap.", "Spin–orbit coupling takes the ground state's density of states at the Fermi level from 0.07 to 0.03 per eV per atom."]}, "run_times": {"this_property": ["r²SCAN+rVV10 single point with electric field gradients, 2 runs (9 atoms): 15 s (900 k-points) and 26 s (1,815 k-points) on 16 vCPUs (AMD EPYC).", "r²SCAN+rVV10 single point (9 atoms, 441 k-points): 15 s on 16 vCPUs (AMD EPYC).", "Together these used 15 vCPU-minutes."]}}